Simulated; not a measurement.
{"material": "Al0.75Sc0.25N with La on 16.7% of the cation sites, as a (0001) film at +2% biaxial strain", "series": ["Wurtzites with 8 La on cation sites, in a cell of 48 formula units, as a film at +2% strain: the host changes", "Al0.75Sc0.25N with 8 X on cation sites, in a cell of 48 formula units, as a film at +2% strain: the element X changes", "Al0.75Sc0.25N with n La on cation sites, in a cell of 48 formula units, as a film at +2% strain: the number n changes", "Al0.75Sc0.25N with 8 La on cation sites, in a cell of 48 formula units, as a film: the strain changes"], "method": "Plane-wave PAW DFT in our DFT code, with static nuclei, in a neutral periodic cell of 48 formula units, Al28Sc12La8N48. Structures were searched with the learned potential PET-MAD, which also proposed the steps, and relaxed on r²SCAN+rVV10's forces at the k-point (¼, ¼, ¼). Values in r²SCAN, PBEsol and LDA are each relaxed again in that functional, on its own lattice, and HSE06's are single points on the r²SCAN+rVV10 structures. Energies, gaps and charges are taken on four k-points that include Γ, after a search for lower electronic states, which also tries spin in the main method, and in the others if the gap is narrow. A gap is between the last filled and the first empty level there, a defect's included. The smooth cutoff is centred at 570 eV, or 510 eV in HSE06. The film is a bulk cell with no surfaces, whose plane is held at this strain from the same composition's stress-free wurtzite phase (positive is tensile). Its height is free. The cations are in one fixed quasi-random arrangement. Coordinations are Hoppe's effective ones, with their weighted bond lengths. The layered structure is the wurtzite's own cell, relaxed with each column's mean buckling held at zero, so it needn't be a minimum. Two cells' levels are lined up by the mean electrostatic potential at their N atoms. There is no vibrational, surface or interface energy.", "known_errors": ["The checks against measurements give mean differences, for r²SCAN+rVV10 unless another method is named. Our marks were set beforehand. A value's is in brackets, and changes between compositions or stresses have to be within 50% of their size, with 80% going the right way.", "The lattice constant a, against AlScN and GaScN films: 0.8% off on 13 values (mark 1%); the changes are 31% off; 9 of 9 go the right way. This met our marks.", "The ratio c/a, against AlScN, AlBN, GaScN and ZnMgO films: 0.9% off on 20 values (mark 1.5%); the changes are 33% off; 12 of 12 go the right way. This met our marks.", "The HSE06 gap, against AlScN, AlBN, AlYN and ZnMgO films: 12% off on 13 values (mark 10%); the changes are 39% off; 7 of 8 go the right way. This missed our marks.", "The dopant's share past which rock salt is lower than wurtzite, against where it first appears in films: 33% off on 4 values (mark 25%). This missed our marks. It's 49% against 35 to 40% in AlScN, 37% against 58% in ZnMgO, and 19% against 30% in AlCrN.", "Other dopants weren't checked, nor the effects of vacancies or strain.", "VASP's r²SCAN+rVV10 differs by 1% on 7 energies (of 339 meV per formula unit on average).", "In undoped crystals, on 33 energies (of 350 meV per formula unit on average), the differences from the RPA are 3% for r²SCAN+rVV10, 5% for r²SCAN, 9% for PBEsol, 6% for LDA and 4% for HSE06.", "A doped cell's stress-free phases are searched twice, the second time harder. So a lower form may remain.", "Another quasi-random arrangement of the dopants changed 36 energies between phases by 5% on average, and 27 meV per formula unit at most."], "energy_over_the_wurtzite_phase_meV_per_formula_unit": {"layered hexagonal (held flat)": {"r²SCAN+rVV10": 221.2, "r²SCAN": 225.7, "PBEsol": 183.4, "LDA": 183.9, "HSE06": 222.8, "methods_agree_on_the_sign": "yes"}}, "lowest_of_these": {"r²SCAN+rVV10": "wurtzite", "r²SCAN": "wurtzite", "PBEsol": "wurtzite", "LDA": "wurtzite", "HSE06": "wurtzite"}, "changes": {"from": "Al0.75Sc0.25N with La on 16.7% of the cation sites, as a (0001) film at 0% biaxial strain", "the layered hexagonal (held flat) phase's energy over the wurtzite phase's, in meV per formula unit": {"r²SCAN+rVV10": -87.1, "r²SCAN": -82.4, "PBEsol": -87.7, "LDA": -91.2, "HSE06": -85.3, "methods_agree_on_the_sign": "yes"}, "the wurtzite phase's gap, in eV": {"r²SCAN+rVV10": 0.01, "r²SCAN": 0.0, "PBEsol": 0.01, "LDA": 0.01, "HSE06": 0.0, "methods_agree_on_the_sign": "too close to tell"}, "the wurtzite phase's last filled and first empty levels, in eV": {"HSE06": [-0.04, -0.04]}}, "phases": {"wurtzite": {"search": "PET-MAD relaxed 17 starts, of which 17 kept this phase, and r²SCAN+rVV10 refined 1.", "r²SCAN+rVV10": {"a_A": 3.431, "c_A": 5.092, "c_over_a": 1.484, "mean_u": 0.4028, "least_and_most_buckling_of_a_column_A": [0.17, 0.69], "volume_per_cation_site_A3": 25.96, "by_element": {"Al": {"coordination": 3.9, "bond_A": 1.934, "bader_charge_e": 2.47}, "La": {"coordination": 4.1, "bond_A": 2.362, "bader_charge_e": 1.81}, "Sc": {"coordination": 4.0, "bond_A": 2.122, "bader_charge_e": 1.89}, "N": {"coordination": 3.4, "bond_A": 1.986, "bader_charge_e": -2.22}}, "mean_stress_in_the_plane_GPa": 4.2}, "r²SCAN": {"a_A": 3.437, "c_A": 5.108}, "PBEsol": {"a_A": 3.435, "c_A": 5.054}, "LDA": {"a_A": 3.407, "c_A": 5.005}, "gap_eV": {"r²SCAN+rVV10": 2.51, "r²SCAN": 2.54, "PBEsol": 2.09, "LDA": 2.12, "HSE06": 3.28}}, "layered hexagonal (held flat)": {"r²SCAN+rVV10": {"a_A": 3.431, "c_A": 4.749, "c_over_a": 1.384, "mean_u": 0.5, "least_and_most_buckling_of_a_column_A": [0.0, 0.0], "volume_per_cation_site_A3": 24.21, "by_element": {"Al": {"coordination": 3.6, "bond_A": 1.902, "bader_charge_e": 2.48}, "La": {"coordination": 4.2, "bond_A": 2.338, "bader_charge_e": 1.78}, "Sc": {"coordination": 4.2, "bond_A": 2.092, "bader_charge_e": 1.86}, "N": {"coordination": 3.2, "bond_A": 1.952, "bader_charge_e": -2.21}}, "mean_stress_in_the_plane_GPa": -9.9}, "r²SCAN": {"a_A": 3.437, "c_A": 4.791}, "PBEsol": {"a_A": 3.435, "c_A": 4.681}, "LDA": {"a_A": 3.407, "c_A": 4.625}, "gap_eV": {"r²SCAN+rVV10": 1.64, "r²SCAN": 1.69, "PBEsol": 1.27, "LDA": 1.24, "HSE06": 2.26}, "last_filled_and_first_empty_levels'_shifts_from_the_wurtzite_phase_eV": {"HSE06": [0.54, -0.48]}}}, "r²SCAN+rVV10_structure_of_the_wurtzite_phase": {"cell_A": [[10.293, 0.0, 0.0], [0.0, 11.885, 0.0], [0.0, 0.0, 10.184]], "fractional_positions": {"Al": "0.0031 0.0026 0.0070; 0.1630 0.2410 0.0206; 0.9913 0.1526 0.2497; 0.1704 0.4128 0.2332; 0.9954 0.9998 0.5009; 0.9968 0.1478 0.7559; 0.0037 0.4860 0.0222; 0.1633 0.9278 0.2566; 0.0139 0.5131 0.5037; 0.1613 0.7601 0.5155; 0.0000 0.6774 0.7645; 0.1576 0.9228 0.7507; 0.3491 0.1634 0.2545; 0.5013 0.4032 0.2667; 0.5163 0.2471 0.4967; 0.3372 0.4964 0.0237; 0.4946 0.7582 0.0124; 0.5001 0.9242 0.2502; 0.4838 0.7536 0.4942; 0.4887 0.9183 0.7630; 0.8479 0.2385 0.0088; 0.6684 0.1706 0.2427; 0.8346 0.2382 0.4956; 0.6748 0.1570 0.7629; 0.8296 0.7635 0.0123; 0.8331 0.9319 0.2441; 0.6558 0.4926 0.4877; 0.8469 0.9210 0.7750", "La": "0.1659 0.2491 0.4762; 0.1786 0.4205 0.7694; 0.0110 0.6738 0.2370; 0.6655 0.0160 0.5064; 0.8461 0.3985 0.7307; 0.6658 0.4888 0.9995; 0.8264 0.7520 0.4991; 0.6585 0.6752 0.7536", "Sc": "0.1690 0.7587 0.9774; 0.3200 0.9976 0.0074; 0.4920 0.2495 0.9920; 0.3344 0.9879 0.4867; 0.3292 0.1561 0.7468; 0.4945 0.4067 0.7156; 0.3332 0.6849 0.2396; 0.3362 0.5163 0.4688; 0.3338 0.6762 0.7388; 0.6671 0.9994 0.9856; 0.8388 0.3977 0.2603; 0.6522 0.6736 0.2383", "N": "0.0049 0.0009 0.1929; 0.1691 0.2385 0.2131; 0.9746 0.1498 0.4336; 0.1598 0.4405 0.4308; 0.9974 0.9955 0.6941; 0.1482 0.2284 0.7080; 0.0021 0.1603 0.9507; 0.1724 0.4123 0.0062; 0.0055 0.4802 0.2037; 0.1871 0.7871 0.1749; 0.0224 0.6680 0.4651; 0.1470 0.9152 0.4462; 0.0092 0.5326 0.6906; 0.1554 0.7633 0.7150; 0.9880 0.6561 0.9637; 0.1494 0.9297 0.9350; 0.3318 0.0057 0.2183; 0.5012 0.2501 0.1979; 0.3740 0.1580 0.4423; 0.5032 0.4021 0.4552; 0.3276 0.9875 0.7024; 0.5203 0.2262 0.6889; 0.3168 0.1676 0.9550; 0.4619 0.4128 0.9275; 0.3454 0.4915 0.2146; 0.4940 0.7729 0.1941; 0.3181 0.6949 0.4512; 0.4975 0.9005 0.4316; 0.3463 0.5158 0.6703; 0.4850 0.7780 0.6797; 0.3479 0.6566 0.9615; 0.4848 0.9065 0.9475; 0.6605 0.0093 0.2057; 0.8377 0.2266 0.1919; 0.6744 0.2006 0.4238; 0.8491 0.4126 0.4698; 0.6665 0.9912 0.7524; 0.8327 0.2013 0.6794; 0.6825 0.1802 0.9459; 0.8666 0.3945 0.9705; 0.6589 0.4841 0.2268; 0.8171 0.7760 0.2022; 0.6219 0.6496 0.4483; 0.8506 0.9307 0.4273; 0.6587 0.4902 0.6783; 0.8556 0.7694 0.7319; 0.6634 0.6913 0.9910; 0.8505 0.9195 0.9616"}}, "run_times": ["one phase's search with PET-MAD, and its r²SCAN+rVV10 relaxations in our DFT code, 2 runs (96 atoms): 244 to 362 s each on 4 vCPUs (AMD EPYC).", "one phase's r²SCAN+rVV10 relaxations in our DFT code as a clamped film, with starts and steps from PET-MAD (96 atoms): 204 s on 8 vCPUs (Intel Xeon).", "one route's r²SCAN+rVV10 relaxations and elastic bands in our DFT code, with starts and steps from PET-MAD (96 atoms): 2,175 s on 8 vCPUs (Intel Xeon).", "r²SCAN+rVV10 single points in our DFT code, with a search for lower electronic states and Bader charges (96 atoms): 1,039 s on 8 vCPUs (Intel Xeon).", "the phases, bands and saddle relaxed again in r²SCAN, in our DFT code, with steps from PET-MAD (96 atoms): 1,832 s on 8 vCPUs (Intel Xeon).", "r²SCAN single points in our DFT code, with a search for lower electronic states (96 atoms): 721 s on 8 vCPUs (Intel Xeon).", "the phases, bands and saddle relaxed again in PBEsol, in our DFT code, with steps from PET-MAD (96 atoms): 1,150 s on 8 vCPUs (Intel Xeon).", "PBEsol single points in our DFT code, with a search for lower electronic states (96 atoms): 102 s on 8 vCPUs (Intel Xeon).", "the phases, bands and saddle relaxed again in LDA, in our DFT code, with steps from PET-MAD (96 atoms): 1,159 s on 8 vCPUs (Intel Xeon).", "LDA single points in our DFT code, with a search for lower electronic states (96 atoms): 56 s on 8 vCPUs (AMD EPYC).", "HSE06 single points in our DFT code, with a search for lower electronic states (96 atoms): 603 s on 16 vCPUs (AMD EPYC)."]}